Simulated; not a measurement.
{"formula": "InAs", "space_group": "F-43m", "property": "point defect", "of": {"defect": "interstitial Cr"}, "method": {"name": "HSE06 supercell at one k-point, with the atoms relaxed from where r²SCAN+rVV10 left them after a search in PBEsol, and corrected for its size, with r²SCAN+rVV10's changes of energy in a larger supercell of 128 atoms", "program": "VASP 6.6.1, with our DFT code for the band gap and the permittivities, our DFT code for the step to the valence-band top, and pydefect 0.10.1 for the correction", "known_error": "Twelve levels of V to Ni in five semiconductors, none an oxide or halide, lay 0.2 eV too near the valence band on average and up to 0.75; those tests had no larger supercell and no relaxation in the hybrid. This method failed a later check on impurities in Ge, which was that check's only host with a gap under 1 eV. It missed 9 of 19 measured levels, and we allowed at most a fifth. With each missed one put at a band edge, it was off by 31% of the gap on average, and a guess of mid-gap by 24%. That leaves out 11 more, which it hadn't settled or hadn't been run for. Any check of this hybrid's levels against measurement, here or in the notes, used r²SCAN's step from the supercell's highest filled level to the valence-band top. None was repeated with the hybrid's own step, which is used here. That step is calculated in our DFT code, and is taken to be the same in VASP."}, "notes": ["Charges from +4 to 0 were calculated, in a supercell of 54 atoms whose images lie 12.9 Å apart. There, at one mean-value k-point, away from Γ, VASP relaxed 31 defect structures with PBEsol, and then, with r²SCAN+rVV10, the best at each charge that the defect held. A relaxation stops, often at its first step in the second functional, once it is predicted to gain under 4 meV more in the first or 8 meV in the second, and that gain is counted. One that runs out of steps may have up to 50 meV left. The size correction (after Kumagai and Oba) uses a static permittivity of 14.9, from our DFT code's perturbation theory with r²SCAN. That functional gives this crystal a direct gap of only 0.15 eV, so the permittivity is a rough one, from a coarse k-mesh that avoids the points of high symmetry.", "Only its likeliest places were calculated, so a lower one may have been missed. Only the nearest neighbours are listed, so longer bonds may be left out."], "caution": "Some of these results are doubtful; see the notes after them.", "structure": {"cell": {"a": 6.082}, "sites": [["In", "4a", 0, 0, 0], ["As", "4c", 0.25, 0.25, 0.25]], "relaxed_in": "r²SCAN+rVV10", "starting_structure": "a measured one from the Crystallography Open Database"}, "values": {"host_band_gap_eV": 0.43, "stable_charges": [2, 1, 0], "further_charges_may_be_stable": true, "transition_levels": [{"charges": "+2/+1", "above_valence_band_eV": 0.01, "below_conduction_band_eV": 0.42}, {"charges": "+1/0", "above_valence_band_eV": null, "below_conduction_band_eV": null}]}, "ground_state": {"method": "r²SCAN+rVV10", "program": "our DFT code", "energy_above_hull_meV_per_atom": 0, "magnetic_order": "none"}, "notes_on_the_results": {"notes": ["VASP then relaxed the perfect cell and four of the defect's structures in HSE06, on the same lattice but without dispersion forces. The perfect cell's atoms hardly moved. The valence-band top is the perfect cell's highest level, moved by HSE06's own step from its k-point to the true top, and the gap of 0.4 eV is HSE06's by our DFT code. The step from the perfect cell's highest filled level to the valence-band top is 0.16 eV, by two HSE06 runs in our DFT code on r²SCAN+rVV10's structures: the perfect supercell at its one k-point, and the crystal's own cell on a k-mesh. Having only one k-point shifts that level, usually downwards through the exact exchange, and counting the step from it cancels that error.", "With r²SCAN+rVV10, VASP also relaxed the states that are stable or nearly so in a larger supercell, of 128 atoms whose images lie 17.2 Å apart, and corrected them likewise. That changed their energies by +0.05 eV at +2 and −0.01 eV at +1. HSE06 wasn't run in that cell, and its energies at those charges are given the same changes.", "As the Fermi level rises through the gap, the defect's charge goes from +2 to +1, then 0. (+2/+1) lies 0.01 eV above the valence-band top and 0.42 eV below the conduction-band bottom. (+1/0) isn't settled: at a charge of 0, a further electron may well be held like the one before it, but this method can't show by how much. It isn't known whether the defect can turn negative.", "Counting from the valence-band top, the study from r²SCAN+rVV10's energies, in the same gap, has (+2/+1) at 0.09 eV; (+1/0) not settled.", "At a charge of +2, with four unpaired electrons and 94% of the atoms' spin on one Cr, it has 4 As at 2.58 to 2.67 Å and 3 In at 3.11 to 3.14 Å. At a charge of +1, with five unpaired electrons and 96% of the atoms' spin on one Cr, it has 4 As at 2.65 to 2.68 Å and 6 In at 3.08 to 3.16 Å.", "In HSE06 some of the charge is in a band at a charge of 0, so that state is left out.", "The defect's own relaxation in HSE06 gained 0.00 eV at +3, 0.02 eV at +2 and 0.01 eV at +1.", "Where Cr has a partly filled d or f shell, its levels are less sure, since its starting structures and spins come from semilocal functionals, and a hybrid too can misplace such a shell. That near the valence-band top, and at so high a charge, (+2/+1) may not lie in the gap at all, given the error of the correction for the cell's size.", "These further numbers aren't settled. A state at a charge of 0 isn't counted, since some of the charge is in a band. If it is counted, then by HSE06's own states, at +3, +2, +1 and 0, (+1/0) lies 1.74 eV inside the conduction band. The energy of so spread an electron depends on the cell. At its one k-point, the perfect crystal's lowest empty level lies 1.51 eV above the conduction-band bottom, and the electron gains up to 0.09 eV by exchange with itself.", "The remaining notes are on the crystal's structure and ground state.", "In r²SCAN+rVV10, a gap as narrow as this crystal's is often half the real one, or less."]}, "run_times": {"this_property": ["Our DFT code, r²SCAN single point, 2 runs (2 atoms): 2 s (6×6×6 k-mesh) and 6 s (9×9×9 k-mesh) on 4 vCPUs (AMD EPYC 9R45).", "Our DFT code, r²SCAN single point with band energies, 4 runs (2 atoms, 7×7×7 k-mesh): from 3 s (bands at 2 k-points) to 5 s (bands at 4 k-points) on 4 vCPUs, summing to 16 s.", "Our DFT code, HSE06 single point with band energies, 2 runs (2 atoms, 7×7×7 k-mesh): 5 s (bands at 1 k-point) and 17 s (bands at 2 k-points) on 16 vCPUs (AMD EPYC).", "Our DFT code, r²SCAN DFPT permittivity and Born charges with their ground state (2 atoms, 5×5×5 k-mesh): 16 s on 4 vCPUs (Intel Xeon Platinum 8488C).", "Our DFT code, r²SCAN DFPT Γ-point phonons with their ground state (2 atoms, 5×5×5 k-mesh): 31 s on 4 vCPUs (Intel Xeon Platinum 8259CL).", "pydefect, finite-size charge corrections, 35 runs: 2 to 3 s each on 4 vCPUs, summing to 80 s.", "Our DFT code, HSE06 single point of the perfect supercell for the step to the valence-band top (54 atoms, 1 k-point): 71 s on 16 vCPUs (Intel Xeon).", "Our DFT code, HSE06 single point with band edges for the step to the valence-band top (2 atoms, 392 k-points): 26 s on 16 vCPUs (Intel Xeon).", "Its runs, timed or not, include those on the perfect crystal, and the semilocal search for the defect's structures."]}}